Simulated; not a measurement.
{"formula": "CaCo3P2", "space_group": "C2/m", "property": "magnetocrystalline anisotropy and orbital moments", "method": {"name": "r²SCAN with spin–orbit coupling, in the projected form, by second variation, summed by tetrahedra, without the spins' canting", "program": "dft", "known_error": "On 20 ferromagnetic metals in our tests, given their measured structures and orders, it had the measured easy direction for 16 and the anisotropy constant within a factor of two for 10, but another order can reverse its sign. r²SCAN has no unique form for spins that can tilt. On 60 random magnets with small cells, in the DFT code but with smearing, older PAW data and coarser k-meshes, the spin–orbit part in its multicollinear form, which we trust less, differed from the projected form's by a median of 21%, and had the other sign for 6."}, "notes": ["The anisotropy field is 2K/M, the magnetic hardness is √(K/μ₀M²), and the bound on the energy product is for a coercivity as large as that field.", "The anisotropy is for 0 K, and includes the dipolar energy. We haven't tested the orbital moments against measurements.", "An element's sites are numbered as they come in the structure.", "The remaining notes are on the crystal's structure and ground state.", "r²SCAN puts the magnetic metals Cr, Fe and Co too low in energy beside many of their compounds, so one that has been made can seem unstable, most of all where that element is among its competing phases.", "r²SCAN can give a metal moments that are too large, or that the real one lacks, and can choose the wrong order."], "values": {"anisotropy_constant_MJ_per_m3": 0.22, "anisotropy_energy_meV_per_magnetic_atom": 0.037, "easy_axis": "[−0.77 0 1]", "hard_axis": "b", "direction_is_clear_of_the_k_point_error": true, "anisotropy_field_T": 1.6, "magnetic_hardness_parameter": 1.51, "bound_on_the_energy_product_kJ_per_m3": 24, "spin_magnetisation_T": 0.35, "orbital_moments_μB": {"spins along [−0.77 0 1]": {"Ca": -0.002, "Co1": 0.018, "Co2": 0.024, "Co3": 0.046, "P1": -0.002}, "spins along [0.39 0 1]": {"Ca": -0.002, "Co1": 0.032, "Co2": 0.018, "Co3": 0.039, "P1": -0.001}}}, "structure": {"cell": {"a": 14.29, "b": 3.677, "c": 6.825, "beta": 114.44}, "sites": [["Ca", "4i", 0.1534, 0, 0.0628], ["Co", "4i", 0.0398, 0, 0.3722], ["Co", "4i", 0.3177, 0, 0.5668], ["Co", "4i", 0.4118, 0, 0.3448], ["P", "4i", 0.1866, 0, 0.6548], ["P", "4i", 0.4789, 0, 0.8116]], "relaxed_in": "r²SCAN", "starting_structure": "a calculated one from the Alexandria database"}, "ground_state": {"method": "r²SCAN", "program": "dft", "energy_above_hull_meV_per_atom": 64, "magnetic_order": "ferromagnetic"}, "notes_on_the_results": {"notes": ["Spin–orbit coupling is added to the collinear state by second variation. In r²SCAN the spin moments within atomic spheres are Co1 0.92, Co2 0.65, Co3 1.13 μB.", "The easiest direction is [−0.77 0 1]. Spins along [0.39 0 1] cost 0.0371 meV per magnetic atom more, and along b, the hardest, 0.0675. The barrier between the first two is K = 0.219 MJ/m³, to within about 0.015 from the k-points and how they are summed.", "In meV per magnetic atom, the energy along [0.39 0 1] less that along [−0.77 0 1] is made of +0.0294 from spin–orbit coupling in second variation with smearing, +0.0043 from removing the smearing and +0.0035 from the dipolar fields between the atoms (without a sample's shape). Half the change in each element's spin–orbit energy is Ca +0.0000, Co +0.0293, P +0.0004. That splits what two elements cause together equally between them, and would add up to the first part if second order were exact.", "Orbital moments are means over a site's atoms, projected on orthogonalised (Löwdin) atomic orbitals, in second variation, and positive where parallel to the atom's spin.", "The dipolar part is summed over the spin density of the run without spin–orbit coupling. It leaves out each atom's field on itself, taking an atom to be all the points that lie nearest to it. With touching spheres as the atoms, it would be +0.0038 meV per magnetic atom, in place of +0.0035.", "In its projected form, r²SCAN sees the spin density only along the direction that is being tested, so a tilt of the spins away from that direction has no exchange field. Symmetry lets the spins cant when they lie along some of these directions. The projected form leaves out the energy of that canting, which can exceed the whole anisotropy, and reverse its sign.", "The finest k-mesh has 1,920 points. The directions' energies are summed on it by tetrahedra, which have no smearing but converge more slowly with the k-mesh. The density, the spin and orbital moments and the elements' shares have a Gaussian smearing of 0.1 eV. The PAW data and the cutoff, of 561 eV, are the defaults of the DFT code.", "The remaining notes are on the crystal's structure and ground state.", "Another structure of this formula, one from Alexandria in space group C2/m too but with its atoms arranged differently, lies 17 meV per atom below the crystal."]}, "run_times": {"this_property": ["r²SCAN single point (12 atoms, 240 k-points, spin-polarised): 27 s on 8 vCPUs (Intel Xeon).", "NumPy and SciPy, dipolar sum over the spin density: 4 s on 8 vCPUs (Intel Xeon).", "r²SCAN single point with force-theorem magnetic anisotropy, continued from the converged state (12 atoms, 240 k-points, 1,920-point k-mesh for the non-self-consistent bands, spin-polarised): 4.3 min on 8 vCPUs (Intel Xeon).", "Together these used 39 vCPU-minutes."]}}